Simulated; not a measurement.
{"formula": "WS2", "space_group": "P6_3/mmc", "property": "a dopant's or impurity's charge states, levels and formation energy", "of": {"defect": "interstitial O"}, "series": ["Guests between the atoms in WS2 (P6_3/mmc)", "O between the atoms in different crystals"], "results": {"r²SCAN+rVV10": {"method": {"name": "r²SCAN+rVV10 supercell at one k-point, searched from several starting structures in PBEsol, corrected for its size, and set against HSE06's band edges, with the energies of the states that are stable or nearly so from a larger supercell of 114 atoms at four k-points", "program": "VASP 6.6.1 for the supercells and the alignment of the band edges, and our DFT code for the host's permittivities, gap in HSE06 and competing phases, with our own scripts for the search, the relaxations and the size correction", "known_error": "As it's run here, against 10 measured levels of interstitials (all in Si or Ge), this method was 0.08 eV off on average, or 7% of the gap (18% at worst), where guessing mid-gap is 27% off. Any that it didn't find in the gap (2) count as at its edge. That passed our mark. The tests of the method as it's run here weren't blind: the calculation, and our rules for which values count, were refined after results on those cases had been seen, though nothing was fitted to them. Formation energies were checked only for 8 interstitial 3d metals in Si, and were 0.43 eV (16%) from measured ones on average, and mostly too low.", "formation_energies": "They are VASP's, all raised by 0.09 eV, which is our DFT code's difference from it on single points at a charge of 0, each with its own elements. That is because VASP's PAW files here are lighter."}, "values": {"host_band_gap_in_HSE06_eV": 1.58, "stable_charges": [0], "further_charges_may_be_stable": true, "transition_levels": [], "formation_energy_with_fermi_level_at_valence_band_top_eV": {"0": 2.15}, "formation_energy_with_fermi_level_in_mid_gap_eV": 2.15, "growth_for_these_energies": {"favours_the_defect": "most", "chemical_potentials_from_elements_at_0_K_eV": {"O": -2.2}, "in_equilibrium_with": ["elemental S", "solid WO₃ from the Materials Project"]}}, "bader_charges": {"method": "Bader's partition of r²SCAN+rVV10's density in our DFT code, on VASP's structures and spins, in units of e. They are usually much smaller than formal charges.", "by_the_cell's_charge": {"0": {"guest": -1.26, "nearest_neighbours": [{"element": "S", "count": 1, "mean_charge": 0.44, "in_the_perfect_crystal": -0.73}]}}}, "second_code": {"method": "Our DFT code repeated the stable states in r²SCAN+rVV10 as single points on VASP's structures and spins, with its own PAW files and its own energies of the elements. It then searched each for a lower electronic state, with the spin free and the atoms held. The structures, the band edges, any change in a larger supercell and any hydrogen-like estimate are taken from the first calculation, so those aren't checked.", "formation_energy_from_the_elements_in_mid_gap": {"VASP_eV": -0.14, "dft_eV": -0.05, "difference_as_percent": 66.7}, "search_by_charge": {"0": "It found no state more than 0.05 eV lower."}}}, "HSE06": {"method": {"name": "HSE06 supercell at one k-point, with the atoms relaxed from where r²SCAN+rVV10 left them after a search in PBEsol, and corrected for its size, with r²SCAN+rVV10's changes of energy in a larger supercell of 114 atoms at four k-points", "program": "Our DFT code, after the semilocal runs in VASP 6.6.1, with our own scripts for the search, the relaxations and the size correction", "known_error": "As it's run here, against 9 measured levels of interstitials (all in Si or Ge), this method was 0.13 eV off on average, or 12% of the gap (28% at worst), where guessing mid-gap is 26% off. Any that it didn't find in the gap (2) count as at its edge. That missed our pass mark, since it lacked over a fifth of the levels. It gave no value for 1 more. The tests of the method as it's run here weren't blind: the calculation, and our rules for which values count, were refined after results on those cases had been seen, though nothing was fitted to them."}, "values": {"host_band_gap_eV": 1.59, "stable_charges": [0], "further_charges_may_be_stable": true, "transition_levels": []}}, "DD-RSH-CAM": {"method": {"name": "DD-RSH-CAM supercell at one k-point, with the atoms relaxed from where r²SCAN+rVV10 left them after a search in PBEsol, and corrected for its size, with r²SCAN+rVV10's changes of energy in a larger supercell of 114 atoms at four k-points", "program": "Our DFT code, after the semilocal runs in VASP 6.6.1, with our own scripts for the search, the relaxations and the size correction", "known_error": "As it's run here, against 9 measured levels of interstitials (all in Si or Ge), this method was 0.23 eV off on average, or 20% of the gap (54% at worst), and mostly too high, where guessing mid-gap is 26% off. Any that it didn't find in the gap (2) count as at its edge. That missed our pass mark, since it lacked over a fifth of the levels. It gave no value for 1 more. The tests of the method as it's run here weren't blind: the calculation, and our rules for which values count, were refined after results on those cases had been seen, though nothing was fitted to them."}, "values": {"host_band_gap_eV": 1.62, "stable_charges": [0], "further_charges_may_be_stable": true, "transition_levels": []}}}, "agreement": "The functionals r²SCAN+rVV10, HSE06 and DD-RSH-CAM agree that this defect stays neutral, with no donor or acceptor level. Further charges may be stable in each. These results aren't independent: the hybrids start from r²SCAN+rVV10's structures and spins, or from each other's, and try no other charge, and r²SCAN+rVV10 takes HSE06's band edges.", "formation_energy_from_the_elements_in_mid_gap": {"about": "The guest comes from its element at 0 K, and any atom that it replaces returns to its own, so no compound limits their chemical potentials. The Fermi level is in the middle of HSE06's gap, and each method has its own lowest charge there. The elements have r²SCAN's structures and magnetic orders in each method, but for weak moments and moves worth under 0.05 eV, and any change that r²SCAN found in a larger supercell is added in each. Unless it's noted otherwise, the r²SCAN and rev-vdW-DF2 values are VASP's, shifted by our DFT code's difference from it on single points in r²SCAN. The HSE06 value comes from the same code and supercells as its levels, with no dispersion forces. The rev-vdW-DF2 value comes from single points in VASP on r²SCAN's structures and spins, at each charge within 0.5 eV of the lowest in r²SCAN. HSE06's and rev-vdW-DF2's formation energies haven't been checked against measurements.", "r²SCAN+rVV10": {"program": "VASP, shifted towards our DFT code", "charge": 0, "energy_eV": -0.05}, "HSE06": {"program": "our DFT code", "charge": 0, "energy_eV": 0.26, "by_charge_with_fermi_level_at_valence_band_top_eV": {"0": 0.26}}, "rev-vdW-DF2": {"program": "VASP, shifted towards our DFT code", "charge": 0, "energy_eV": -0.05}, "agreement": {"on_the_sign": "too near zero to tell", "spread_eV": 0.31, "spread_as_percent_of_the_mean_size": 258}}, "explaining_quantities": {"about": "These are for the first supercell, and the charges that came out stable, except those whose energy is only an estimate. Each functional relaxes from the last one's structure, and stops once it's predicted to gain under 8 meV more (16 in r²SCAN, after its first step), so distances may be a few hundredths of an Å off its own minimum, or still the last one's. One k-point can split bonds that should be equal, by as much as 6% for a soft centre in a narrow gap, and so a splitting of that size doesn't show a real distortion. A guest's move off its site may be false too. Orbitals are Kohn–Sham ones at the supercell's one k-point, which misses the band edges, and count from that functional's own valence-band top with no correction for the cell's charge, so they aren't transition levels. The nearest atoms needn't all be bonded.", "host_band_edges_on_r²SCAN+rVV10's_structure_with_the_mean_potentials_aligned": {"r²SCAN+rVV10": {"valence_band_top_eV": 0.0, "conduction_band_bottom_eV": 1.15}, "HSE06": {"valence_band_top_eV": -0.25, "conduction_band_bottom_eV": 1.33}}, "host_static_permittivity_in_r²SCAN_principal_values": [5.4, 13.3, 13.3], "r²SCAN+rVV10": {"moments_and_shares": "within VASP's atomic spheres", "by_charge": {"0": {"nearest_atoms_Å": {"S": [1.48, 2.72, 2.74, 2.74]}, "largest_move_of_a_host_atom_Å": 0.27, "the_cell's_moment_μB": 0, "highest_filled_orbital": {"eV": -0.35, "percent_on_the_guest": 0}, "lowest_empty_orbital": {"eV": 1.41, "percent_on_the_guest": 2}}}}, "HSE06": {"moments_and_shares": "Hirshfeld's and Voronoi's, in our DFT code", "by_charge": {"0": {"nearest_atoms_Å": {"S": [1.47, 2.73, 2.74, 2.75]}, "largest_move_of_a_host_atom_Å": 0.26, "the_cell's_moment_μB": 0, "highest_filled_orbital": {"eV": -0.4, "percent_on_the_guest": 0}, "lowest_empty_orbital": {"eV": 1.85, "percent_on_the_guest": 1}}}}, "DD-RSH-CAM": {"moments_and_shares": "Hirshfeld's and Voronoi's, in our DFT code", "by_charge": {"0": {"nearest_atoms_Å": {"S": [1.45, 2.73, 2.74, 2.74]}, "largest_move_of_a_host_atom_Å": 0.25, "the_cell's_moment_μB": 0, "highest_filled_orbital": {"eV": -0.39, "percent_on_the_guest": 0}, "lowest_empty_orbital": {"eV": 1.9, "percent_on_the_guest": 1}}}}}, "structure": {"host": {"relaxed_in": "r²SCAN+rVV10", "relaxed_by": "our DFT code", "cell": {"a": 3.17, "c": 12.494}, "sites": [["W", "2c", "1/3", "2/3", 0.25], ["S", "4f", "1/3", "2/3", 0.6249]], "starting_structure": "a measured one from the Crystallography Open Database"}, "defect_in_r²SCAN+rVV10": {"supercell_vectors_Å": [[9.511, 0.0, 0.0], [4.756, 8.237, 0.0], [0.0, 0.0, 12.494]], "the_16_nearest_atoms_from_the_guest_by_charge_Å": {"0": [["S", 0.01, 0.0, 1.48], ["S", -1.58, 0.91, -2.01], ["S", 0.02, -1.85, -2.01], ["S", 1.61, 0.91, -2.01], ["S", -3.14, 0.01, 1.28], ["S", -1.56, -2.74, 1.27], ["S", -1.56, 2.74, 1.27], ["S", 1.6, -2.74, 1.27], ["S", 1.61, 2.74, 1.27], ["S", 3.18, 0.01, 1.27], ["W", -1.62, 0.94, 2.88], ["W", 0.02, -1.89, 2.88], ["W", 1.64, 0.94, 2.88], ["W", 0.02, 0.0, -3.56], ["S", 0.02, 3.65, -1.99], ["S", -3.15, -1.84, -1.99]]}}}, "notes": {"on all the methods": ["Charges from 0 to −2 were calculated, in a supercell of 54 atoms whose images lie 9.5 Å apart. There, at one mean-value k-point, away from Γ, VASP relaxed 25 defect structures with PBEsol, and then, with r²SCAN+rVV10, the best at each charge that the defect held. A relaxation stops, often at its first step in the second functional, once it is predicted to gain under 4 meV more in the first or 8 meV in the second (16 after its first step), and that gain is counted. One that runs out of steps may have up to 50 meV left. The size correction (after Kumagai and Oba) uses a static permittivity of 5.4 to 13.3 by axis. That correction takes the crystal as uniform, and served for the search's comparisons of sites, structures and spins in PBEsol and r²SCAN+rVV10, and for relaxation energies. For the formation energies and levels it was then replaced, in each functional and supercell, by a like correction for a Gaussian charge in a stack of dielectric slabs, one for each layer, with 0.8 Å of vacuum between them and the same overall permittivities. That includes a dipole across the nearest gap between layers, whose size was matched to the far atoms' potentials. None of the tests against measurements used the slabs. Of the structures in PBEsol, 12 began from random places, at a charge of 0. Where PBEsol left other forms near the best there, the lowest few were relaxed in r²SCAN+rVV10 too. Last, two in PBEsol began from the best structure of a nearby charge. That stage found no clearly lower state that is counted.", "Each layer's mean position in its plane was held, since in a supercell one defect can make whole layers slide, as it couldn't in a large crystal. No run was made at a positive charge, since the search stops where PBEsol shows no level of the defect's own for more holes, so such a state isn't ruled out.", "Only its likeliest places and some random ones were calculated, so a lower one may have been missed.", "A guest that takes a host atom's site, and leaves that atom between the others, can count as this defect too, but the search often misses such forms. The values aren't compared with those of the two as separate defects, which may cost less.", "Only the nearest neighbours are listed, so longer bonds may be left out.", "Every value leaves out spin–orbit coupling, which in r²SCAN+rVV10 narrows the host's gap by 0.05 eV (4%).", "The host was relaxed with its symmetry kept. On a coarser k-mesh that both codes took, VASP's gap with the supercell's PAW files differs from our DFT code's in HSE06 by +0.033 eV (+2.1%), and in DD-RSH-CAM by +0.042 eV (+2.6%). The conduction-band bottom is set by our DFT code's gap, so depths below it from VASP's cells would change by as much against VASP's own.", "DD-RSH-CAM's share of exact exchange comes from the electronic permittivity in r²SCAN, and wasn't made self-consistent. Fitted to the screening in the random-phase approximation on r²SCAN's bands, its inverse range is 1.40 Å⁻¹.", "The search can still miss a lower structure. In 91 settled defects of a random sample, twelve further random starting structures at each charge that they held lowered the least energy at some Fermi level by over 0.1 eV in 11, in r²SCAN's first supercell. The median of those falls was 0.4 eV (17% of the gap), and the largest 1.9 eV. Counting unstable charges too, 27 of 424 states fell by over 0.1 eV. This record's values include no such further random structures.", "To scale any error here, 0.1 eV is 6.3% of this crystal's gap in HSE06. The tests and other runs of ours that the methods' notes cite mostly used earlier builds of the programs."], "on r²SCAN+rVV10": ["Aligned by the mean electrostatic potential, HSE06's valence-band top lies 0.25 eV below r²SCAN+rVV10's, and its conduction-band bottom 0.19 eV above r²SCAN+rVV10's, whose gap is 1.15 eV with the supercell's settings. Unless it is said below, a deep level stays put while those edges move, so its depth changes by that edge's shift.", "With r²SCAN+rVV10, VASP also relaxed the states that are stable or nearly so in a larger supercell, of 114 atoms whose images lie 13.8 Å apart, and corrected them likewise. That changed their energies by −0.04 eV at 0. In that cell they and the perfect crystal were last relaxed with four k-points in place of one, which by itself changed their energies by up to 0.01 eV. The results include those changes, while the structures are the first cell's. Any other charge takes the change of the nearest one that was repeated. Counting from the valence-band top, the first cell alone gave no level in the gap.", "The defect is neutral at every Fermi level, with no level in the gap.", "At a charge of 0, it has 1 S at 1.48 Å.", "From its element at 0 K, whatever else that would form, it costs 2.20 eV less.", "With the Fermi level at the valence-band top, the formation energy is 5.43 eV at a charge of −1 and 6.83 eV at −2. By these runs those charges are never stable, and in a larger cell the defect may not keep them.", "O₂ is taken as no richer than at 1000 K and 1 bar, and all else is at 0 K.", "The chemical potentials rest on energies at 0 K in r²SCAN+rVV10, by our DFT code, of the elements, the host and any competing phases, each relaxed within its symmetry and searched for lower magnetic states in small cells. Those phases were picked from lists of known and predicted crystals by earlier calculations and learned potentials' estimates, so one may have been missed. Unmeasured cells that seem to be only the host with a little of the guest weren't counted."], "on HSE06": ["Our DFT code then relaxed the perfect cell and three of the defect's structures in HSE06, on the same lattice but without dispersion forces. The perfect cell's atoms moved by up to 0.01 Å, which gained 0.04 eV, and the defect's structures were given the same moves beforehand. The valence-band top and the gap of 1.59 eV are HSE06's by our DFT code for the crystal's own cell, whose atoms were relaxed likewise, but on a k-mesh and with its symmetry kept. That widened the gap by 0.01 eV.", "At each structure's end our DFT code searched for a lower electronic state, with the net spin free. The atoms were held in that search, so it can miss a state that is lower only once they have moved. For the states that count it found none more than 0.03 eV lower.", "With r²SCAN+rVV10, VASP also relaxed the states that are stable or nearly so in a larger supercell, of 114 atoms whose images lie 13.8 Å apart, and corrected them likewise. That changed their energies by −0.04 eV at 0. In that cell they and the perfect crystal were last relaxed with four k-points in place of one, which by itself changed their energies by up to 0.01 eV. HSE06 wasn't run in that cell, and its energies at those charges are given the same changes. Any other charge takes the change of the nearest one that was repeated.", "The defect is neutral at every Fermi level, with no level found in the gap. No positive state was found to be stable in the gap. No negative state was found to be stable in the gap.", "Counting from the valence-band top, the study from r²SCAN+rVV10's energies, in HSE06's gap of 1.58 eV on r²SCAN's structure, has no level in the gap.", "At a charge of 0, it has 1 S at 1.47 Å.", "The defect's own relaxation in HSE06 gained 0.03 eV at 0, 0.02 eV at −1 and 0.00 eV at −2."], "on DD-RSH-CAM": ["Our DFT code then relaxed the perfect cell and three of the defect's structures in DD-RSH-CAM, on the same lattice but without dispersion forces. The perfect cell's atoms moved by up to 0.01 Å, which gained 0.03 eV, and the defect's structures were given the same moves beforehand. The valence-band top and the gap of 1.62 eV are DD-RSH-CAM's by our DFT code for the crystal's own cell, whose atoms were relaxed likewise, but on a k-mesh and with its symmetry kept. That widened the gap by 0.01 eV. DD-RSH-CAM's share of exact exchange falls from 100% at short range to 9% at long range, which is the inverse of the crystal's electronic permittivity, and is half way between at 0.3 Å. Where a band edge is made of d levels whose shell isn't full, DD-RSH-CAM's gap can be far too wide: by 1 to 3 eV in the monoxides from MnO to NiO (Liu et al., 2020, J. Phys.: Condens. Matter 32, 015502). In our tests it is 0.7 eV too wide in TiO₂, whose shell is empty, and in LiCoO₂, whose cobalt has no moment, it is 6.5 eV where HSE06 gives 4.2.", "At each structure's end our DFT code searched for a lower electronic state, with the net spin free. The atoms were held in that search, so it can miss a state that is lower only once they have moved. For the states that count it found none more than 0.03 eV lower.", "With r²SCAN+rVV10, VASP also relaxed the states that are stable or nearly so in a larger supercell, of 114 atoms whose images lie 13.8 Å apart, and corrected them likewise. That changed their energies by −0.04 eV at 0. In that cell they and the perfect crystal were last relaxed with four k-points in place of one, which by itself changed their energies by up to 0.01 eV. DD-RSH-CAM wasn't run in that cell, and its energies at those charges are given the same changes. Any other charge takes the change of the nearest one that was repeated.", "The defect is neutral at every Fermi level, with no level found in the gap. No positive state was found to be stable in the gap. No negative state was found to be stable in the gap.", "Counting from the valence-band top, the study from r²SCAN+rVV10's energies, in HSE06's gap of 1.6 eV, has no level in the gap.", "At a charge of 0, it has 1 S at 1.45 Å.", "The defect's own relaxation in DD-RSH-CAM gained 0.05 eV at 0, 0.02 eV at −1 and 0.01 eV at −2."]}, "run_times": ["HSE06 single point, with a search for lower states, in our DFT code (54 atoms): 21 s on one H200.", "HSE06 relaxation, with a search for lower states, in our DFT code, 4 runs (54 to 55 atoms): 16 to 28 s each on one H200.", "HSE06 band edges of the host in our DFT code, 2 runs (6 atoms): 13 to 16 s each on 16 vCPUs (AMD EPYC, Intel Xeon).", "HSE06 relaxation of the host's own cell in our DFT code (6 atoms): 15 s on 8 vCPUs (AMD EPYC).", "DD-RSH-CAM single point, with a search for lower states, in our DFT code (54 atoms): 32 s on one H200.", "DD-RSH-CAM relaxation, with a search for lower states, in our DFT code, 4 runs (54 to 55 atoms): 26 to 40 s each on one H200.", "DD-RSH-CAM band edges of the host in our DFT code, 2 runs (6 atoms): 9 to 16 s each on 16 vCPUs (AMD EPYC, Intel Xeon).", "DD-RSH-CAM relaxation of the host's own cell in our DFT code (6 atoms): 13 s on 8 vCPUs (AMD EPYC).", "HSE06 single point of a reference in our DFT code (2 atoms): 10 s on 8 vCPUs (AMD EPYC).", "r²SCAN+rVV10 single point, with a search for lower states, in our DFT code, 2 runs (54 to 55 atoms): 39 to 90 s each on 8 vCPUs (AMD EPYC, Intel Xeon).", "r²SCAN+rVV10 single point of a reference in our DFT code (2 atoms): 19 s on 8 vCPUs (AMD EPYC)."]}